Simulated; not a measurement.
{"formula": "C2H4CuN8O2", "space_group": "P-1", "property": "dielectric response", "method": {"name": "r²SCAN+rVV10 finite displacements for the vibrations and the Born charges, by forces and Berry phases, and HSE06 perturbation theory for the electronic permittivity, at 0 K, in its magnetic order", "program": "dft", "known_error": "In our tests of this method on magnetic insulators in which HSE06 gave a value, most of them with a U, the electronic permittivity was typically 5% from the measured one (12 crystals, whose mean errors reached 10%), and the static one typically 7% (15, many measured at room temperature, whose mean errors reached 21%), but no tested crystal was molecular or hydrogen-bonded or was made of layers or chains."}, "notes": ["Perturbation theory here doesn't take r²SCAN with spin, so the electronic permittivity is HSE06's, on the same structure.", "Harmonic stretches of bonds to H lie several per cent above the real ones.", "Any group that turns in the real crystal, and would add to the static permittivity, is held here in one orientation.", "The indices and the reflectance, at normal incidence, hold well below the gap and above the vibrations, and the polarisability is by Clausius and Mossotti's relation. A single permittivity is a mean over directions, and the single index and the reflectance follow from the mean electronic permittivity. The principal indices are listed lowest first, and the birefringence is their spread.", "Tensors have x along a and y in the plane of a and b, and a Born tensor is that of the atom at its site's listed position, with a row for each direction of the field. An element's sites are numbered in the structure's order.", "The listed frequencies are harmonic, at Γ and transverse, with each degenerate set given once. Stability away from Γ wasn't calculated.", "The remaining notes are on the crystal's structure and ground state.", "r²SCAN binds monovalent Cu in oxides too weakly against divalent Cu and the metal, by about 0.1 eV for each Cu atom in our test against measurement. So it makes Cu₂O unstable against CuO and Cu, though the real one is stable.", "Without a U, the gap in r²SCAN+rVV10 of a compound with moments on an open d shell can be several times too narrow.", "r²SCAN+rVV10 can choose the wrong magnetic order, or give one to a crystal that really has none."], "caution": "The crystal's structure or ground state is in some doubt; see the notes after the results.", "structure": {"cell": {"a": 7.23, "b": 7.407, "c": 7.354, "alpha": 119.35, "beta": 107.62, "gamma": 91.53}, "sites": [["Cu", "2i", 0.1827, 0.4511, 0.2217], ["C", "2i", 0.4014, 0.2424, 0.6339], ["C", "2i", 0.439, 0.7373, 0.1786], ["O", "2i", 0.1816, 0.1956, 0.9477], ["O", "2i", 0.1733, 0.7096, 0.4812], ["N", "2i", 0.1511, 0.1209, 0.3361], ["N", "2i", 0.1504, 0.6421, 0.9325], ["N", "2i", 0.2411, 0.3075, 0.3925], ["N", "2i", 0.2494, 0.0762, 0.4875], ["N", "2i", 0.2567, 0.6238, 0.103], ["N", "2i", 0.2634, 0.7617, 0.9069], ["N", "2i", 0.3992, 0.3888, 0.5786], ["N", "2i", 0.4462, 0.8246, 0.0595], ["H", "2i", 0.0731, 0.0694, 0.8686], ["H", "2i", 0.1992, 0.8462, 0.4889], ["H", "2i", 0.2164, 0.7324, 0.6328], ["H", "2i", 0.3101, 0.1523, -0.0441]], "relaxed_in": "r²SCAN+rVV10", "starting_structure": "a measured one from the Crystallography Open Database"}, "values": {"static_permittivity": 4.53, "electronic_permittivity": 2.91, "ionic_permittivity": 1.62, "refractive_index": 1.71, "principal_refractive_indices": [1.519, 1.736, 1.846], "birefringence": 0.327, "reflectance_below_the_gap": 0.068, "electronic_polarisability_Å3_per_formula_unit": 14.8, "static_permittivity_tensor": [[5.01, 0.61, 0.86], [0.61, 4.23, -0.35], [0.86, -0.35, 4.35]], "electronic_permittivity_tensor": [[2.71, 0.12, 0.41], [0.12, 3.0, -0.31], [0.41, -0.31, 3.02]], "born_charges_e": [{"site": "Cu", "mean": 1.94, "tensor": [[1.86, 0.01, 0.04], [-0.01, 1.96, 0.01], [0.21, 0.12, 2.01]]}, {"site": "C1", "mean": 0.28, "tensor": [[0.3, -0.1, 0.14], [-0.04, 0.15, 0.06], [0.21, 0.03, 0.39]]}, {"site": "C2", "mean": 0.45, "tensor": [[0.43, -0.06, 0.22], [0.05, 0.33, -0.07], [0.1, -0.2, 0.59]]}, {"site": "O1", "mean": -1.25, "tensor": [[-1.55, -0.12, -0.22], [-0.3, -0.96, -0.24], [-0.17, -0.48, -1.24]]}, {"site": "O2", "mean": -1.26, "tensor": [[-0.84, -0.05, 0.28], [-0.13, -1.61, 0.08], [0.04, 0.05, -1.34]]}, {"site": "N1", "mean": -0.33, "tensor": [[-0.46, -0.04, -0.39], [-0.05, 0.13, -0.2], [-0.47, -0.11, -0.67]]}, {"site": "N2", "mean": -0.33, "tensor": [[-0.65, 0, -0.35], [-0.16, -0.04, -0.21], [-0.23, -0.08, -0.29]]}, {"site": "N3", "mean": -0.18, "tensor": [[-0.18, 0.07, -0.02], [0.01, -0.26, 0.19], [0.05, 0.12, -0.1]]}, {"site": "N4", "mean": -0.54, "tensor": [[-0.18, -0.17, 0.07], [0.1, -1.19, 0.39], [0.01, 0.02, -0.25]]}, {"site": "N5", "mean": -0.4, "tensor": [[-0.37, -0.28, 0.13], [0.04, -0.51, 0.29], [-0.17, 0.17, -0.31]]}, {"site": "N6", "mean": -0.37, "tensor": [[-0.03, 0.09, 0.24], [0.09, -0.49, 0.38], [0.11, 0.34, -0.59]]}, {"site": "N7", "mean": -0.45, "tensor": [[-0.46, 0.07, -0.23], [-0.3, -0.48, -0.27], [-0.19, 0.06, -0.41]]}, {"site": "N8", "mean": -0.61, "tensor": [[-0.9, -0.06, -0.24], [-0.25, -0.48, -0.02], [0.03, 0.09, -0.44]]}, {"site": "H1", "mean": 0.82, "tensor": [[0.88, 0.36, 0.54], [0.36, 0.67, 0.3], [0.79, 0.41, 0.91]]}, {"site": "H2", "mean": 0.79, "tensor": [[0.41, 0.2, 0], [0.29, 1.76, -0.04], [0.06, 0.14, 0.2]]}, {"site": "H3", "mean": 0.75, "tensor": [[0.4, 0.09, -0.2], [0.08, 0.56, -0.55], [-0.11, -0.59, 1.29]]}, {"site": "H4", "mean": 0.69, "tensor": [[1.34, -0.02, -0.01], [0.23, 0.45, -0.09], [-0.28, -0.1, 0.26]]}], "infrared_active_frequencies_cm-1": [111, 130, 148, 152, 163, 187, 190, 217, 236, 249, 263, 277, 286, 380, 424, 468, 472, 509, 671, 677, 732, 742, 748, 757, 783, 793, 912, 924, 1043, 1070, 1097, 1126, 1129, 1146, 1184, 1218, 1240, 1264, 1349, 1377, 1459, 1609, 1623, 1661, 3104, 3246, 3306, 3323], "permittivity_that_each_adds": [0.04, 0.12, 0.13, 0.17, 0.15, 0.03, 0.12, 0.01, 0.04, 0.05, 0.07, 0.13, 0.1, 0.01, 0.0, 0.01, 0.02, 0.01, 0.11, 0.06, 0.01, 0.0, 0.0, 0.07, 0.01, 0.01, 0.0, 0.01, 0.0, 0.0, 0.0, 0.0, 0.0, 0.0, 0.0, 0.0, 0.0, 0.0, 0.0, 0.01, 0.0, 0.01, 0.0, 0.0, 0.03, 0.03, 0.02, 0.03], "other_optical_frequencies_cm-1": [83, 99, 103, 111, 122, 131, 146, 154, 180, 182, 220, 234, 242, 272, 276, 287, 409, 419, 463, 469, 510, 668, 683, 735, 742, 751, 774, 788, 805, 915, 929, 1044, 1069, 1093, 1128, 1130, 1143, 1182, 1216, 1239, 1265, 1346, 1378, 1461, 1596, 1624, 1661, 3098, 3231, 3305, 3326], "highest_polar_longitudinal_frequency_cm-1": 3378}, "ground_state": {"method": "r²SCAN+rVV10", "program": "dft", "energy_above_hull_meV_per_atom": 280, "magnetic_order": "ferromagnetic", "kind_of_order_is_decided_in_this_method": false}, "notes_on_the_results": {"notes": ["Of the 1.62 that the ions add to the mean permittivity, 0.17 comes from the vibration at 152 cm⁻¹ (kinetic energy 82% N and 11% Cu), 0.15 from that at 163 cm⁻¹ (50% O, 23% N and 22% Cu) and 0.13 from that at 277 cm⁻¹ (65% Cu and 25% N). The lowest vibration that adds 0.1 or more is at 130 cm⁻¹ (49% N, 24% Cu, 13% C and 12% O), and adds 0.12. The polar vibrations' mean frequency, weighted by what each adds and taken over inverse squares, is 209 cm⁻¹. That leaves out those under 130 cm⁻¹, which together add only 0.04.", "The lowest optical vibration's kinetic energy is 41% Cu, 33% N and 20% O, and the highest one's 93% H.", "The structure's symmetry forbids piezoelectricity.", "For comparison, the crystal was relaxed again and calculated wholly in PBEsol, with a U of 7 eV on Cu, without dispersion forces. Its volume there is 5.1% larger. Its gap on the k-mesh is then 2.35 eV. That gives a mean electronic permittivity of 3.08 and a static one of 4.68, with the lowest vibration at 81 cm⁻¹. That relaxation, and any run in PBEsol with phonons or Berry phases, count in this record's times, but not in its values.", "The remaining notes are on the crystal's structure and ground state.", "The magnetic order is undecided, since the lowest states are too close to rank with confidence.", "The gap depends on the order: in r²SCAN+rVV10 and on the same k-points, another state, with opposed spins and no net moment, has a gap that is 0.09 eV wider."]}, "run_times": {"this_property": ["r²SCAN+rVV10 finite-difference Γ-point phonons with their ground state (34 atoms, 48 k-points, spin-polarised): 29 min on 16 vCPUs (Intel Xeon).", "r²SCAN+rVV10 single point with Berry-phase polarisation, 103 runs (34 atoms, 4×4×4 k-mesh, spin-polarised): 24 s to 2.1 min each on 16 vCPUs (Intel Xeon), summing to 64 min.", "HSE06 single point (34 atoms, 18 k-points, spin-polarised): 77 s on 16 vCPUs (Intel Xeon).", "HSE06 DFPT permittivity and Born charges with their ground state (34 atoms, 18 k-points, further k-points of its own for the field's response, spin-polarised): 6.0 min on 32 vCPUs (Intel Xeon).", "PBEsol+U single point, 2 runs (34 atoms, 36 k-points, spin-polarised): 12 to 17 s each on 16 vCPUs (Intel Xeon).", "PBEsol+U search for the lowest filling of the orbitals (34 atoms, 8 k-points, spin-polarised, light settings): 1.7 min on 4 vCPUs (Intel Xeon).", "PBEsol+U relaxation, 3 runs (34 atoms, spin-polarised): from 13 s (3×3×3 k-mesh, 2 steps) to 71 s (36 k-points, 13 steps) on 16 vCPUs (Intel Xeon), summing to 2.1 min.", "PBEsol+U single point with band energies, 3 runs (34 atoms, 5×5×5 k-mesh, spin-polarised): from 37 s (bands at 30 k-points) to 54 s (bands at 74 k-points) on 16 vCPUs (Intel Xeon), summing to 2.2 min.", "PBEsol+U DFPT Γ-point phonons, permittivity and Born charges with their ground state (34 atoms, 48 k-points, further k-points of its own for the field's response, spin-polarised): 5.8 min on 16 vCPUs (Intel Xeon).", "Together these used 31 vCPU-hours."]}}